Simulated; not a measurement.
{"formula": "Ti3Sn7O20", "space_group": "Cmmm", "property": "point defect", "of": {"defect": "N on O's site", "site": ["O", "4h", 0.1942, 0, 0.5]}, "method": {"name": "HSE06 supercell at one k-point, with the atoms held where r²SCAN left them after a search in PBEsol, and corrected for its size", "program": "VASP 6.6.1, with our DFT code for the band gap and the permittivities, and pydefect 0.10.1 for the correction", "known_error": "Only two deep acceptors' levels were checked, which were 0.06 and 0.13 eV deeper than measured."}, "notes": ["Charges from +1 to −1 were calculated, in a supercell of 120 atoms whose images lie 9.4 Å apart. There, at one mean-value k-point, away from Γ, VASP relaxed ten defect structures with PBEsol, and then, with r²SCAN, the best at each charge that the defect held. A relaxation stops, often at its first step in the second functional, once it is predicted to gain under 4 meV more in the first or 8 meV in the second, and that gain is counted. One that runs out of steps may have up to 50 meV left. The size correction (after Kumagai and Oba) uses a static permittivity of 20 to 23 by axis. Of three sites it is on the one that is lowest at a charge of −1, by 0.07 and 0.20 eV in PBEsol. Its other charges were started only there, and on another site its levels may differ. Of the six sites that O has, only three were calculated.", "Only the nearest neighbours are listed, so longer bonds may be left out.", "In such a compound of Ti, HSE06's gap may be too wide as well as too narrow, and the levels' depths err with it.", "The remaining notes are on the crystal's structure and ground state.", "The gap in r²SCAN is typically 20 to 30% too narrow, by our tests."], "values": {"host_band_gap_eV": 3.7, "stable_charges": [0, -1], "transition_levels": [{"charges": "0/-1", "above_valence_band_eV": 1.95, "below_conduction_band_eV": 1.75}]}, "structure": {"cell": {"a": 6.657, "b": 6.662, "c": 15.678}, "sites": [["Ti", "2a", 0, 0, 0], ["Ti", "4l", 0, 0.5, 0.2995], ["Sn", "2c", 0.5, 0, 0.5], ["Sn", "4k", 0, 0, 0.1993], ["Sn", "4k", 0, 0, 0.3975], ["Sn", "4l", 0, 0.5, 0.0995], ["O", "4h", 0.1942, 0, 0.5], ["O", "4i", 0, 0.2972, 0], ["O", "8n", 0, 0.3088, 0.2032], ["O", "8n", 0, 0.3092, 0.3955], ["O", "8o", 0.1912, 0, 0.0959], ["O", "8o", 0.2029, 0, 0.2987]], "relaxed_in": "r²SCAN", "starting_structure": "a calculated one from the Materials Project"}, "ground_state": {"method": "r²SCAN", "program": "our DFT code", "energy_above_hull_meV_per_atom": 30, "magnetic_order": "none"}, "notes_on_the_results": {"notes": ["VASP then ran HSE06 on two of the defect's structures and on the perfect cell, with the atoms held. Those are the states that were stable in r²SCAN or might become so, and the hybrid hasn't tested any other charge. The valence-band top is the perfect cell's highest level, moved by r²SCAN's step from its k-point to the true top, and the gap of 3.7 eV is HSE06's by our DFT code. These values leave out spin–orbit coupling, which hardly changes the ground state's gap.", "As the Fermi level rises through the gap, the defect's charge goes from 0 to −1. (0/−1) lies 1.95 eV above the valence-band top and 1.75 eV below the conduction-band bottom. No positive state was found to be stable in the gap.", "Counting from the valence-band top, the study from r²SCAN's energies, in the same gap, has (0/−1) at 1.99 eV.", "At a charge of −1, it has 3 Sn at 1.99 to 2.01 Å, where O had 3 Sn at 2.04 to 2.06 Å. At a charge of 0, with one unpaired electron and 81% of the atoms' spin on one N, it has 3 Sn at 2.07 to 2.10 Å, where O had 3 Sn at 2.04 to 2.06 Å."]}, "run_times": {"this_property": ["Our DFT code, r²SCAN single point (30 atoms, 32 k-points): 15 s on 4 vCPUs (Intel Xeon 6975P-C).", "Our DFT code, HSE06 single point with band energies (30 atoms, 36 k-points, bands at 2 k-points): 78 s on 16 vCPUs (AMD EPYC 9R45).", "Our DFT code, r²SCAN single point with band energies (30 atoms, 50 k-points, bands at 4 k-points): 11 s on 4 vCPUs (AMD EPYC 9R45).", "Our DFT code, r²SCAN DFPT Γ-point phonons, permittivity and Born charges with their ground state (30 atoms, 50 k-points, further k-points of its own for the field's response): 5.3 min on 4 vCPUs (AMD EPYC 9R45).", "pydefect, finite-size charge corrections, 11 runs: 2 to 3 s each on 4 vCPUs (AMD EPYC), summing to 30 s.", "Its runs, timed or not, include those on the perfect crystal, and the semilocal search for the defect's structures."]}}